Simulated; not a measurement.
{"formula": "IrGa3", "space_group": "Imm2", "property": "Mössbauer parameters", "of": {"nucleus": "193Ir"}, "method": {"name": "r²SCAN", "program": "dft", "known_error": "These runs use's own PAW data, which differ from the ground state's."}, "notes": ["Spin–orbit coupling is left out, which can move the gradients at and beside Ir. In our tests it moved some heavy elements' by next to nothing, and Bi's in Bi₂Se₃ by over half."], "caution": "The crystal's structure or ground state is in some doubt; see the notes after the results.", "values": {"sites": {"Ir": {"isomer_shift_mm_per_s": -0.67, "quadrupole_splitting_mm_per_s": 2.81, "Vzz_1e21_V_per_m2": 17.5, "asymmetry": 0.51, "Vzz_axis": "along a"}}}, "structure": {"cell": {"a": 3.036, "b": 7.087, "c": 5.971}, "sites": [["Ir", "2a", 0, 0, 0], ["Ga", "2b", 0, 0.5, 0.1613], ["Ga", "4d", 0, 0.3178, 0.7837]], "relaxed_in": "r²SCAN", "starting_structure": "a calculated one from the Alexandria database"}, "ground_state": {"method": "r²SCAN", "program": "dft", "energy_above_hull_meV_per_atom": 80, "magnetic_order": "none"}, "notes_on_the_results": {"notes": ["The parameters are for atoms at rest. Velocities are for the γ ray of 73 keV. The splitting has the sign of eQVzz, for the ground level's tabulated quadrupole moment Q of +751 mb (Stone, IAEA, INDC(NDS)-0833, 2021).", "By Löwdin's projections in the DFT code, Ir's d orbitals hold 8.05 electrons, and dxy + dx²−y² − (dxz + dyz)/2 − dz² is +0.07, with z along the axis of Vzz. These counts move charge from anions to cations, so they compare only between sites with like neighbours, and to about 0.03 electron. A positive imbalance makes Vzz more positive, but uneven p orbitals, which aren't counted, often outweigh it.", "The isomer shift is against Ir metal, from the density at the nucleus by a straight line that is fitted to the measured shifts of 7 sites. So few sites make the known error itself unsure, and five of them are complex ions, which we calculated in salts of our own choice.", "The remaining notes are on the crystal's structure and ground state.", "Another structure of this formula, one built by analogy with a form of IrIn₃, in space group Pnma, lies 73 meV per atom below the crystal.", "Another structure of this formula, one from the Materials Project in space group P4_2/mnm, lies 49 meV per atom below the crystal."]}, "run_times": {"this_property": ["r²SCAN single point with electric field gradients (4 atoms, 17,280 k-points): 2.8 min on 4 vCPUs (Intel Xeon).", "r²SCAN single point with electric field gradients on a coarser k-mesh as a check (4 atoms, 6,912 k-points): 52 s on 4 vCPUs (Intel Xeon).", "r²SCAN single point (4 atoms, 3,456 k-points): 94 s on 4 vCPUs (Intel Xeon).", "Together these used 21 vCPU-minutes."]}}